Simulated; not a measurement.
{"title": "A matched pair for the selective deposition of Mo: MoO₂Cl₂, with SiMe₃(NMe₂) as the inhibitor, on O-covered Ru and on HfO₂", "precursor": "MoO₂Cl₂ [dichlorodioxomolybdenum]", "inhibitor": "SiMe₃(NMe₂) [(dimethylamino)trimethylsilane]", "co-reactant": "H₂ [hydrogen]", "series": ["Selective deposition: MoO₂Cl₂ [dichlorodioxomolybdenum], after SiMe₃(NMe₂) [(dimethylamino)trimethylsilane], on two surfaces. The first is each member in turn, and the second is amorphous HfO₂ with 6.7 OH per nm²"], "method": "Plane-wave PAW DFT, on periodic slabs. Learned potentials quenched any glass and proposed the poses and paths, and r²SCAN+rVV10 refined the lowest, so it gives the structures, bond lengths and charges. The other functionals' energies are single points on those structures, with hybrids only where the slab has a gap. A lower pose or path may exist, and only a few sorts of first reaction were searched. On a layer those were up to three sorts at what is left of the surface, and one attack on the inhibitor.", "known_errors": "Such calculations failed our test of whether they predict a measured selectivity. A kinetic rule, which we fixed beforehand, turned their energies into a call of growth on one surface, on the other, or with no selectivity. It was right for 22 of 50 published cases (44%), where always saying “no selectivity” is right for 25. Of the 25 selective cases it got 6 and had 3 backwards, and it called 9 of the other 25 selective. Where all the functionals agreed it was right for 19 of 38. On 24 further cases it got 11, as does that same guess. This tests the slabs, the energies and that rule together, and says nothing of any one energy's accuracy. The simpler comparisons of rates that are given here weren't tested themselves, and neither they nor the methods' agreement should be read as a forecast of whether or where a film grows. Each surface is one small, ideal patch, which is taken to stay as it is. A rate is that of the most reactive site that was found, however scarce, so a face with few such sites can seem as reactive as one with many. Steps, grain boundaries, dirt, later reactions, the precursor's decomposition in the gas and the growth of nuclei are left out, so a ratio of first steps' rates isn't a film's selectivity. This method's transition states missed our check against measurements: r²SCAN+rVV10 put 18 of 19, mostly of small molecules on silicon and metals, lower against the gas than experiments do, and was off by 0.38 eV on average (76% of their mean size, or 3.7 decades in a rate at 250 °C), and rev-vdW-DF2 by 0.30 eV (59%). A second check judged r²SCAN+rVV10's mean errors by pass marks that we fixed beforehand. Its measurements are mostly of small molecules, and its desorptions mostly of weakly bound ones, near 200 K. The 55 free-energy barriers to desorption from metals were 22% off, mostly too high, which passes, but is no better than guessing one value for all (rev-vdW-DF2 was 30% off, mostly too low, and misses). Without Au and Ag r²SCAN+rVV10's error is 32%, which would miss. The 31 on bare oxides and graphite were 18% off, which passes (rev-vdW-DF2 was 29% off, and misses). The 20 prefactors of desorption were 1.5 decades off, mostly too high, which only just passes, but is no better than guessing one value for all. The 16 free-energy barriers to a first reaction on metals were 26% off, mostly too low, which misses (rev-vdW-DF2 was 26% off, mostly too low, and misses). The 14 free-energy barriers to a layer's decomposition on metals were 51% off, mostly too high, which misses, and is no better than guessing one value for all (rev-vdW-DF2 was 50% off, and misses). The worst was four times too high, in a perfect layer that left its fragments no free site, and 3 more layers gave no value. The 10 chances that a precursor reacts at a collision were 4.2 decades off, too high in 8, which misses, and is no better than guessing one value for all (rev-vdW-DF2 was 4.0 decades off, too high in 8, and misses). About half of those references are our estimates from the dose that saturates a face, whereas the calculation is for its best site. The 12 chances that H₂ or CH₄ reacts at a collision with a metal were 1.6 decades off, too high in 12, which passes (rev-vdW-DF2 was 1.0 decades off, too high in 10, and passes). The 43 full layers' densities were 27% off, which misses. On metals the outcome was right for 42 of 43 molecules that react on heating, and 18 of 27 that leave whole, which misses. Another 5 of its slowest cases hadn't ended. No rate was checked for a precursor of Mo, Ru or Hf, on a native oxide, or for any precursor on a layer.", "definitions": "Energies are electronic ones, in eV, with no zero-point term. A binding energy, a top and a reaction energy count from the surface and the molecule apart, and are negative where they lie lower. A reaction's top is its highest saddle, or what stands in for one, and its products may lie higher still. Its barrier is that top above the whole molecule's bound state, as it's given. No barrier was searched between that state and the gas or a path's start, so the desorption barrier is taken as the binding's size. A reaction's values are those of the site where its path was followed, and its product may lie lower at another. A table of the fastest reaction's rates takes each method's own fastest at each temperature. But on a layer each reaction's way in from the gas was followed too, and gives the top where it's the harder step. A layer's loss counts from the intact layer, with any co-reactant apart. It's that of one of the better-held molecules, so a weaker one may go sooner, and the last ones later. A method that has no value for it is given r²SCAN+rVV10's in the fates. Those and the uptakes are a freshly dosed layer's, before any co-reactant. A star marks what is bound to the surface, and ·H a molecule or ligand that has taken up a hydrogen.", "rates": {"about": "Rates are by transition-state theory, from each named method's energies on r²SCAN+rVV10's structures, with a value for each temperature. The spread is the range of the methods' logarithms. rev-vdW-DF2 and optB88-vdW are close kin, so their agreement shows little. Gases are ideal, with their translation, rigid rotation, symmetry number and spin. Calculated vibrations are r²SCAN+rVV10's harmonic ones, of the whole molecule and of the surface's light atoms that it engages. A small imaginary one counts as real, and any under 50 cm⁻¹ is raised to that. Vibrations from the clean face are r²SCAN+rVV10's harmonic ones for the same sort of state without the inhibitor, so they leave out any entropy that crowding takes. Estimated vibrations come from a rule of ours, which turns a gas's rigid motions into soft vibrations and is fitted to calculated ones, so their prefactors are only typical ones. On 919 calculated states, most of them outside that fit, it misses the free energy's thermal part by 12% on average (about 13-fold in a rate at 280 °C), and by far more with bulky ligands, so it's shifted to match a like calculated state where there is one. Every site is taken to cover 0.2 nm², to match the calculated one, to ignore its neighbours and to trap each molecule that strikes it while it's empty. Desorption follows from that by detailed balance. “At once” marks a constant over kT/h, about 10¹³ s⁻¹, where this theory fails and no spread is given. A reaction's rate is how fast an unreacted site is converted for good, if that were its only reaction. A product can fall back until its by-product leaves, or until a further step uses it up, which is assumed to take a second. Only the time that a site spends unreacted is counted, so a rate can exceed that step's. A reaction with no barrier, whose product lies below the bound molecule, is taken straight from the gas, with no wait as that molecule, so its rate is an upper limit. A layer's group that leaves as a molecule counts as lost only once it's in the gas. An H atom that splits off an arriving molecule on a metal is assumed not to return. The rate includes the wait for a molecule, so it can't exceed the collisions, and methods that all reach that limit may still differ on the barrier. Tunnelling, other conformers and a weakly bound molecule's free gliding are left out, so the spread isn't the whole error. These are single steps on an ideal face, and not rates of growth.", "celsius": [250, 400, 550], "pressures_Pa": {"precursor": 10, "inhibitor": 100, "co-reactant": 100}}, "surfaces": {"O-covered Ru": {"is": "Ru(0001), with a quarter layer of O in hcp hollows (2×2)", "work_function_eV": {"r²SCAN+rVV10": 5.29}}, "HfO₂": {"is": "amorphous HfO₂ with 6.7 OH per nm²", "note": "This is one patch of 1.2 nm² of one glass, whose sites differ from each other and from other patches'.", "slab's_band_edges_from_the_vacuum_eV": {"r²SCAN+rVV10": {"highest_filled": -5.69, "lowest_empty": -1.4}, "HSE06-D3(BJ)": {"highest_filled": -6.39, "lowest_empty": -1.07}}}}, "precursor_on_the_clean_surfaces": {"O-covered Ru": {"cell": "1.01 nm², 68 atoms before the gas, 3×3 k-points and 540 eV", "whole_molecule": {"held_by": "1 bond between its Mo and the face's O, 1 bond between its Mo and the face's Ru, 2 bonds between its Cl and the face's Ru and 2 bonds between its O and the face's Ru", "shortest_distances_Å": {"its Mo to the face's O": 2.01, "its Mo to the face's Ru": 2.77, "its Cl to the face's Ru": 2.43}, "its_most_stretched_bond": "Mo–O, by 14%", "bader_charge_of_the_bound_molecule_e": -0.5, "binding_energy_eV": {"r²SCAN+rVV10": -2.5, "rev-vdW-DF2": -1.97, "optB88-vdW": -2.01, "spread": "0.53 eV (21%)"}, "vibrations": "calculated", "desorption": {"log10_prefactor_per_second_at_400_C": 17.5, "log10_rate_constant_per_second": {"r²SCAN+rVV10": [-5.5, -0.3, 2.9], "rev-vdW-DF2": [-0.4, 3.7, 6.2], "optB88-vdW": [-0.7, 3.4, 5.9], "spread": [5.1, 4.0, 3.3]}}}, "fastest_reaction_by_r²SCAN+rVV10_at_400_C": {"equation": "MoO₂Cl₂ → MoO₂Cl* + Cl*", "doubts": ["Some of these results are doubtful; see the notes after them."], "sort": "scission of its Mo–Cl bond", "bader_charge_of_the_gas's_atoms_at_its_end_e": -0.31, "reaction_energy_eV": {"r²SCAN+rVV10": -3.06, "rev-vdW-DF2": -2.6, "optB88-vdW": -2.61, "spread": "0.46 eV (15%)"}, "vibrations": "calculated", "notes_on_the_results": {"doubts": ["No barrier was found on the path to its product, so its rate is an upper limit.", "Its reaction energy is that of a lower form of the product, to which no way was calculated."]}}, "log10_rate_of_the_fastest_reaction_per_site_per_second": {"r²SCAN+rVV10": [4.2, 4.2, 4.0], "rev-vdW-DF2": [4.2, 4.1, 2.1], "optB88-vdW": [4.2, 4.1, 2.1], "spread": [0.0, 0.1, 1.9]}, "other_reactions": [{"equation": "MoO₂Cl₂ → MoOCl₂* + O*", "doubts": ["Some of these results are doubtful; see the notes after them."], "r²SCAN+rVV10": {"reaction_energy_eV": -1.99}, "notes_on_the_results": {"doubts": ["At 400 °C its product mostly falls back.", "One of its bonds parts where no saddle was located, so its saddle is that of another stage."]}}]}, "HfO₂": {"cell": "1.19 nm², 105 atoms before the gas, 1×1 k-points and 540 eV", "doubts": ["Some of these results are doubtful; see the notes after them."], "whole_molecule": {"held_by": "2 bonds between its Mo and the face's O, 1 bond between its O and the face's Hf, 1 hydrogen bond between its Cl and the face's H and 1 hydrogen bond between its O and the face's H", "shortest_distances_Å": {"its Mo to the face's O": 2.07, "its O to the face's Hf": 2.21, "its Cl to the face's H": 2.14}, "its_most_stretched_bond": "Mo–Cl, by 9%", "bader_charge_of_the_bound_molecule_e": -0.22, "binding_energy_eV": {"r²SCAN+rVV10": -1.92, "rev-vdW-DF2": -1.5, "optB88-vdW": -1.7, "HSE06-D3(BJ)": -1.88, "ωB97M-V": -1.86, "spread": "0.42 eV (22%)"}, "vibrations": "calculated", "desorption": {"log10_prefactor_per_second_at_400_C": 18.1, "log10_rate_constant_per_second": {"r²SCAN+rVV10": [0.8, 4.7, 7.1], "rev-vdW-DF2": [4.8, 7.8, 9.7], "optB88-vdW": [3.0, 6.4, 8.5], "HSE06-D3(BJ)": [1.3, 5.0, 7.4], "ωB97M-V": [1.4, 5.1, 7.5], "spread": [4.0, 3.1, 2.6]}}}, "fastest_reaction_by_r²SCAN+rVV10_at_400_C": {"equation": "O–H* + MoO₂Cl₂ → O–MoO₂Cl* + HCl", "doubts": ["Some of these results are doubtful; see the notes after them."], "sort": "exchange of its Cl with the face's O–H", "lengths_at_its_top_Å": {"O–H, parting": 1.37, "H–Cl, forming": 1.44, "Mo–O, forming": 1.89}, "barrier_eV": {"r²SCAN+rVV10": 0.59, "rev-vdW-DF2": 0.48, "optB88-vdW": 0.54, "HSE06-D3(BJ)": 0.46, "ωB97M-V": 0.71, "spread": "0.25 eV (42%)"}, "reaction_energy_with_the_by_product_in_the_gas_eV": {"r²SCAN+rVV10": -1.02, "rev-vdW-DF2": -0.77, "optB88-vdW": -0.89, "HSE06-D3(BJ)": -1.1, "ωB97M-V": -1.01, "spread": "0.33 eV (32%)"}, "the_same_with_the_product_settled_to_a_lower_form_which_the_rates_do_not_use_eV": {"r²SCAN+rVV10": -1.22, "rev-vdW-DF2": -0.93, "optB88-vdW": -1.05, "HSE06-D3(BJ)": -1.31, "ωB97M-V": -1.21, "spread": "0.38 eV (31%)"}, "desorption_barrier_of_the_by_product_eV": {"r²SCAN+rVV10": 0.36, "rev-vdW-DF2": 0.33, "optB88-vdW": 0.36, "HSE06-D3(BJ)": 0.38, "ωB97M-V": 0.28, "spread": "0.10 eV (28%)"}, "vibrations": "calculated", "log10_prefactor_per_second_at_400_C": 12.4, "notes_on_the_results": {"doubts": ["An approximate top stands in for its transition state, so its rate is rough.", "Its top is a saddle that a separate search of ours found, and wasn't converged again here."]}}, "log10_rate_of_the_fastest_reaction_per_site_per_second": {"r²SCAN+rVV10": [4.2, 4.2, 4.1], "rev-vdW-DF2": [4.2, 4.2, 4.0], "optB88-vdW": [4.2, 4.2, 4.1], "HSE06-D3(BJ)": [4.2, 4.2, 4.1], "ωB97M-V": [4.2, 4.2, 4.1], "spread": [0.0, 0.0, 0.1]}, "other_reactions": [{"equation": "MoO₂Cl₂ → MoO₂Cl* + Cl*", "doubts": ["Some of these results are doubtful; see the notes after them."], "r²SCAN+rVV10": {"reaction_energy_eV": -1.87}, "notes_on_the_results": {"doubts": ["At 400 °C its product mostly falls back.", "One of its bonds parts where no saddle was located, so its saddle is that of another stage.", "Its saddle is very loose, or another motion's."]}}, {"equation": "O–H* + MoO₂Cl₂ → O–MoOCl₂(OH)*", "doubts": ["Some of these results are doubtful; see the notes after them."], "r²SCAN+rVV10": {"reaction_energy_eV": -1.96}, "notes_on_the_results": {"doubts": ["At 400 °C its product mostly falls back.", "Its reaction energy is that of a lower form of the product, to which no way was calculated."]}}], "notes_on_the_results": {"doubts": ["D3's coefficients for Mo switch near these structures, by a step of about 0.09 eV for each such atom, so HSE06-D3(BJ)'s values are less sure."]}}}, "inhibitor_on_the_clean_surfaces": {"O-covered Ru": {"cell": "1.01 nm², 68 atoms before the gas, 3×3 k-points and 540 eV", "whole_molecule": {"held_by": "no bond or hydrogen bond, going by distances", "shortest_distances_Å": {"its H to the face's Ru": 2.05}, "bader_charge_of_the_bound_molecule_e": 0.13, "binding_energy_eV": {"r²SCAN+rVV10": -1.21, "rev-vdW-DF2": -0.91, "optB88-vdW": -1.03, "spread": "0.30 eV (25%)"}, "vibrations": "calculated", "desorption": {"log10_prefactor_per_second_at_400_C": 18.3, "log10_rate_constant_per_second": {"r²SCAN+rVV10": [7.7, 10.1, 11.5], "rev-vdW-DF2": [10.6, 12.3, "at once"], "optB88-vdW": [9.3, 11.4, 12.6], "spread": [2.9, 2.2, null]}}}, "fastest_reaction_by_r²SCAN+rVV10_at_400_C": {"equation": "SiMe₃(NMe₂) → C₅H₁₄NSi* + H*, by C–H scission, on the face's metal atoms", "doubts": ["Some of these results are doubtful; see the notes after them."], "sort": "scission of one of its C–H bonds on the face's metal atoms", "lengths_at_its_top_Å": {"C–H, parting": 1.75}, "bader_charge_of_the_gas's_atoms_at_its_end_e": -0.01, "barrier_eV": {"r²SCAN+rVV10": 0.51, "rev-vdW-DF2": 0.36, "optB88-vdW": 0.42, "spread": "0.15 eV (29%)"}, "top_eV": {"r²SCAN+rVV10": -0.7, "rev-vdW-DF2": -0.54, "optB88-vdW": -0.62, "spread": "0.16 eV (23%)"}, "vibrations": "calculated", "log10_prefactor_per_second_at_400_C": 14.0, "notes_on_the_results": {"doubts": ["By r²SCAN+rVV10 at 400 °C its H could return within a second, so its rate holds only if that H is carried off."]}}, "log10_rate_of_the_fastest_reaction_per_site_per_second": {"r²SCAN+rVV10": [5.3, 5.2, 4.8], "rev-vdW-DF2": [5.3, 4.7, 4.0], "optB88-vdW": [5.3, 5.0, 4.4], "spread": [0.0, 0.5, 0.8]}, "other_reactions": [{"equation": "SiMe₃(NMe₂) → SiMe₃* + NMe₂*", "doubts": ["Some of these results are doubtful; see the notes after them."], "r²SCAN+rVV10": {"top_eV": -0.62}, "notes_on_the_results": {"doubts": ["A stretch of its way has no located saddle, and a higher one may lie there.", "Its reaction energy is that of a lower form of the product, to which no way was calculated."]}}]}, "HfO₂": {"cell": "1.19 nm², 105 atoms before the gas, 1×1 k-points and 540 eV", "whole_molecule": {"held_by": "1 bond between its N and the face's Hf", "shortest_distances_Å": {"its N to the face's Hf": 2.73}, "its_most_stretched_bond": "Si–N, by 4%", "bader_charge_of_the_bound_molecule_e": 0.02, "binding_energy_eV": {"r²SCAN+rVV10": -1.17, "rev-vdW-DF2": -0.89, "optB88-vdW": -1.18, "HSE06-D3(BJ)": -1.27, "ωB97M-V": -1.31, "spread": "0.42 eV (36%)"}, "vibrations": "calculated", "desorption": {"log10_prefactor_per_second_at_400_C": 19.1, "log10_rate_constant_per_second": {"r²SCAN+rVV10": [9.3, 11.5, 12.9], "rev-vdW-DF2": [12.1, "at once", "at once"], "optB88-vdW": [9.3, 11.5, 12.8], "HSE06-D3(BJ)": [8.4, 10.8, 12.3], "ωB97M-V": [8.0, 10.5, 12.0], "spread": [4.1, null, null]}}}, "fastest_reaction_by_r²SCAN+rVV10_at_400_C": {"equation": "O–H* + SiMe₃(NMe₂) → O–SiMe₃* + HNMe₂", "sort": "exchange of its NMe₂ with the face's O–H", "lengths_at_its_top_Å": {"O–H, parting": 1.67, "H–N, forming": 1.04, "Si–O, forming": 1.85}, "barrier_eV": {"r²SCAN+rVV10": 0.76, "rev-vdW-DF2": 0.59, "optB88-vdW": 0.73, "HSE06-D3(BJ)": 0.84, "ωB97M-V": 0.98, "spread": "0.39 eV (51%)"}, "top_eV": {"r²SCAN+rVV10": -0.41, "rev-vdW-DF2": -0.29, "optB88-vdW": -0.45, "HSE06-D3(BJ)": -0.43, "ωB97M-V": -0.33, "spread": "0.16 eV (39%)"}, "reaction_energy_with_the_by_product_in_the_gas_eV": {"r²SCAN+rVV10": -0.96, "optB88-vdW": -0.94, "HSE06-D3(BJ)": -1.02, "ωB97M-V": -0.95}, "desorption_barrier_of_the_by_product_eV": {"r²SCAN+rVV10": 0.95, "rev-vdW-DF2": 0.84, "optB88-vdW": 1.01, "HSE06-D3(BJ)": 0.97, "ωB97M-V": 0.93, "spread": "0.17 eV (18%)"}, "vibrations": "calculated", "log10_prefactor_per_second_at_400_C": 11.7}, "log10_rate_of_the_fastest_reaction_per_site_per_second": {"r²SCAN+rVV10": [0.4, -0.3, -0.6], "rev-vdW-DF2": [-0.8, -1.1, -1.4], "optB88-vdW": [0.7, 0.0, -0.4], "HSE06-D3(BJ)": [0.5, -0.1, -0.5], "ωB97M-V": [-0.4, -0.9, -1.1], "spread": [1.5, 1.1, 1.0]}, "other_reactions": [{"equation": "SiMe₃(NMe₂) → SiMe₃* + NMe₂*, with further changes of bonds", "doubts": ["Some of these results are doubtful; see the notes after them."], "r²SCAN+rVV10": {"top_eV": 0.26}, "notes_on_the_results": {"doubts": ["Bonds other than its own changed too, and the energies include that.", "Its reaction energy is that of a lower form of the product, to which no way was calculated."]}}]}}, "inhibitor_layers": {"O-covered Ru": {"form": "a layer of SiC₃H₉ and C₂H₆N from SiMe₃(NMe₂), held by Si–O bonds (SiMe₃(NMe₂) → SiC₃H₉* + C₂H₆N*)", "molecules_in_the_cell": 2, "molecules_per_nm2": 1.1, "height_Å": 3.8, "bonds_to_the_face_of_its_largest_fragment": {"Si–O": {"for_each_molecule": 1.0, "mean_Å": 1.68}}, "share_of_the_face_hidden_from_above": 0.61, "widest_opening_from_above_Å": 3.3, "widest_opening_with_one_missing_Å": 7.5, "energy_of_adding_the_first_eV": {"r²SCAN+rVV10": -2.33, "rev-vdW-DF2": -1.96, "optB88-vdW": -2.05, "spread": "0.37 eV (16%)"}, "loss_by_heat": {"equation": "C₃H₉Si* → CH₃* + C₂H₆Si*", "doubts": ["Only the scission of one of each molecule's Si–C bonds was searched. Its other bonds may part far sooner.", "Some of these results are doubtful; see the notes after them."], "top_eV": {"r²SCAN+rVV10": 0.99, "rev-vdW-DF2": 1.04, "optB88-vdW": 1.17, "spread": "0.18 eV (18%)"}, "reaction_energy_eV": {"r²SCAN+rVV10": 0.81, "rev-vdW-DF2": 0.87, "optB88-vdW": 1.05, "spread": "0.24 eV (30%)"}, "vibrations": "calculated and estimated", "log10_rate_of_crossing_its_top_per_molecule_per_second": {"r²SCAN+rVV10": [3.6, 5.7, 7.0], "rev-vdW-DF2": [3.2, 5.3, 6.7], "optB88-vdW": [1.9, 4.3, 5.9], "spread": [1.7, 1.4, 1.1]}, "notes_on_the_results": {"doubts": ["By r²SCAN+rVV10 at 400 °C its product mostly falls back, so its rate of crossing is an upper limit on its decomposing by this path.", "In C₃H₉Si* → CH₃* + C₂H₆Si* nothing was followed to the gas. Its products lie where the path ended, which may be far above their lowest places. So the molecule may decompose nearly as fast as it crosses that top."]}}}, "HfO₂": {"height_Å": 3.5, "bonds_to_the_face": {"Si–O": {"for_each_molecule": 1.0, "mean_Å": 1.66}}, "share_of_the_face_hidden_from_above": 0.76, "widest_opening_from_above_Å": 3.5, "widest_opening_with_one_missing_Å": 5.1, "face's_protons_left_in_the_cell": {"O–H": 5}, "energy_of_adding_the_first_eV": {"r²SCAN+rVV10": -1.02, "rev-vdW-DF2": -0.89, "optB88-vdW": -1.01, "HSE06-D3(BJ)": -1.08, "ωB97M-V": -1.03, "spread": "0.19 eV (19%)"}, "loss_by_heat": {"equation": "C₃H₉OSi* + H* → C₃H₁₀OSi", "top_eV": {"r²SCAN+rVV10": 0.8, "rev-vdW-DF2": 0.73, "optB88-vdW": 0.74, "HSE06-D3(BJ)": 0.8, "ωB97M-V": 0.88, "spread": "0.15 eV (19%)"}, "note": "In r²SCAN+rVV10 its top is crossed far faster than this, and the rate is set by the escape of what leaves.", "reaction_energy_with_the_by_product_adsorbed_eV": {"r²SCAN+rVV10": 0.79, "rev-vdW-DF2": 0.72, "optB88-vdW": 0.72, "HSE06-D3(BJ)": 0.78, "ωB97M-V": 0.82, "spread": "0.10 eV (13%)"}, "reaction_energy_with_the_by_product_in_the_gas_eV": {"r²SCAN+rVV10": 2.28, "rev-vdW-DF2": 2.02, "optB88-vdW": 2.25, "HSE06-D3(BJ)": 2.31, "ωB97M-V": 2.36, "spread": "0.34 eV (15%)"}, "vibrations": "calculated", "log10_rate_per_molecule_per_second": {"r²SCAN+rVV10": [-2.8, 1.8, 4.7], "rev-vdW-DF2": [-0.3, 3.8, 6.3], "optB88-vdW": [2.0, 4.9], "HSE06-D3(BJ)": [-3.1, 1.6, 4.5], "ωB97M-V": [-3.6, 1.2, 4.2]}}, "loss_by_H₂": {"equation": "C₃H₉OSi* + H₂ → C₃H₁₀OSi + H*", "top_eV": {"r²SCAN+rVV10": 1.52, "rev-vdW-DF2": 1.53, "optB88-vdW": 1.58, "HSE06-D3(BJ)": 1.52, "ωB97M-V": 1.61, "spread": "0.09 eV (6%)"}, "reaction_energy_with_the_by_product_in_the_gas_eV": {"r²SCAN+rVV10": 2.01, "rev-vdW-DF2": 1.93, "optB88-vdW": 2.15, "HSE06-D3(BJ)": 1.98, "ωB97M-V": 1.98, "spread": "0.22 eV (11%)"}, "vibrations": "calculated", "log10_rate_per_molecule_per_second": {"r²SCAN+rVV10": [-12.2, -8.9, -6.7], "rev-vdW-DF2": [-12.3, -8.9, -6.8], "optB88-vdW": [-12.9, -9.3, -7.1], "HSE06-D3(BJ)": [-12.2, -8.8, -6.7], "ωB97M-V": [-13.1, -9.6, -7.3], "spread": [0.9, 0.8, 0.6]}}}}, "precursor_on_a_full_layer": {"O-covered Ru": {"note": "These take the layer as given, though r²SCAN+rVV10 doesn't show it to stay at 250 or 400 or 550 °C.", "cell": "1.76 nm², with 163 atoms in the slab and its layer, 2×2 k-points and a cutoff of 540 eV", "doubts": ["Some of these results are doubtful; see the notes after them."], "not_searched": ["No further reaction was searched, since in the learned potential the precursor reacts freely with the face itself."], "whole_molecule": {"held_by": "bonding of its Mo to the face's O, bonding of its Mo to the face's Ru, bonding of its Cl to the face's Ru and bonding of its O to the face's Ru", "shortest_distances_Å": {"its Cl to the face's Ru": 2.44, "its Mo to the face's Ru": 2.7, "its Mo to the face's O": 2.06}, "height_of_its_Mo_above_the_undisturbed_layer's_highest_heavy_atom_Å": -1.5, "bader_charge_of_the_bound_molecule_e": -0.73, "binding_energy_eV": {"r²SCAN+rVV10": -1.76, "rev-vdW-DF2": -1.27, "optB88-vdW": -1.35, "spread": "0.49 eV (28%)"}, "vibrations": "estimated", "desorption": {"log10_prefactor_per_second_at_400_C": 17.2, "log10_rate_constant_per_second": {"r²SCAN+rVV10": [1.5, 5.0, 7.2], "rev-vdW-DF2": [6.2, 8.7, 10.2], "optB88-vdW": [5.4, 8.0, 9.7], "spread": [4.7, 3.7, 3.0]}}}, "fastest_reaction_by_r²SCAN+rVV10_at_400_C": {"equation": "MoO₂Cl₂ → its products* (Mo–Cl parted)", "doubts": ["Some of these results are doubtful; see the notes after them."], "sort": "the reaction of a pose as DFT relaxed it", "vibrations": "estimated", "notes_on_the_results": {"doubts": ["No barrier was found on the path to its product, so its rate is an upper limit.", "That nothing hinders its way from the gas is the learned potential's finding alone."]}}, "log10_rate_of_the_fastest_reaction_per_site_per_second": {"r²SCAN+rVV10": [4.2, 4.2, 4.0], "rev-vdW-DF2": [4.2, 4.0, 1.5], "optB88-vdW": [4.2, 4.1, 1.7], "spread": [0.0, 0.2, 2.5]}, "other_reactions": [{"equation": "MoO₂Cl₂ → MoO₂Cl* + Cl*", "doubts": ["Some of these results are doubtful; see the notes after them."], "notes_on_the_results": {"doubts": ["No barrier was found.", "That nothing hinders its way from the gas is the learned potential's finding alone."]}}], "notes_on_the_results": {"doubts": ["The search moved inhibitors by up to 1.7 Å across the face, and the energies include that. No barrier to those moves was calculated, so the layer may block more than this shows."]}}, "HfO₂": {"note": "These take the layer as given, though r²SCAN+rVV10 doesn't show it to stay at 400 or 550 °C.", "cell": "1.19 nm², with 141 atoms in the slab and its layer, 1×1 k-points and a cutoff of 540 eV", "not_searched": ["The clean face's reaction O–H* + MoO₂Cl₂ → O–MoOCl₂(OH)* wasn't searched here."], "whole_molecule": {"held_by": "bonding of its Mo to the face's O and hydrogen bonding of its O to the face's H", "shortest_distances_Å": {"its O to the face's H": 1.75, "its Mo to the face's O": 2.07}, "height_of_its_Mo_above_the_undisturbed_layer's_highest_heavy_atom_Å": -3.2, "bader_charge_of_the_bound_molecule_e": -0.25, "binding_energy_eV": {"r²SCAN+rVV10": -1.19, "rev-vdW-DF2": -0.83, "optB88-vdW": -1.09, "HSE06-D3(BJ)": -1.43, "spread": "0.60 eV (50%)"}, "vibrations": "estimated", "desorption": {"log10_prefactor_per_second_at_400_C": 17.8, "log10_rate_constant_per_second": {"r²SCAN+rVV10": [6.8, 9.2, 10.8], "rev-vdW-DF2": [10.3, 12.0, 13.0], "optB88-vdW": [7.7, 10.0, 11.4], "HSE06-D3(BJ)": [4.5, 7.5, 9.4], "spread": [5.8, 4.5, 3.6]}}}, "fastest_reaction_by_r²SCAN+rVV10_at_400_C": {"equation": "O–H* + MoO₂Cl₂ → O–MoO₂Cl* + HCl", "doubts": ["Some of these results are doubtful; see the notes after them."], "sort": "exchange of its Cl with the face's O–H", "lengths_at_its_top_Å": {"O–H, parting": 2.22, "H–Cl, forming": 1.3, "Mo–O, forming": 1.89}, "barrier_eV": {"r²SCAN+rVV10": 0.88, "rev-vdW-DF2": 0.82, "optB88-vdW": 0.8}, "top_eV": {"r²SCAN+rVV10": -0.32, "rev-vdW-DF2": -0.01, "optB88-vdW": -0.29, "HSE06-D3(BJ)": -0.58, "spread": "0.57 eV (178%)"}, "reaction_energy_with_the_by_product_in_the_gas_eV": {"r²SCAN+rVV10": -0.33, "rev-vdW-DF2": -0.16, "optB88-vdW": -0.36, "HSE06-D3(BJ)": -0.64, "spread": "0.48 eV (145%)"}, "vibrations": "calculated and from the clean face and estimated", "log10_prefactor_per_second_at_400_C": 13.2, "notes_on_the_results": {"doubts": ["Its saddle wasn't followed down to the reactants and the products.", "In the learned potential its products didn't keep the equation's bonds while they lay together on the surface, so only their energy apart is given.", "Other bonds changed too, or an inhibitor was pushed up, and the energies include that."]}}, "log10_rate_of_the_fastest_reaction_per_site_per_second": {"r²SCAN+rVV10": [2.2, 1.5, 1.2], "rev-vdW-DF2": [-0.8, -0.8, -0.7], "optB88-vdW": [1.9, 1.3, 1.0], "HSE06-D3(BJ)": [4.0, 3.4, 2.7], "spread": [4.8, 4.2, 3.4]}, "other_reactions": [{"equation": "MoO₂Cl₂ → MoO₂Cl* + Cl*", "doubts": ["Some of these results are doubtful; see the notes after them."], "r²SCAN+rVV10": {"top_eV": 0.03}, "notes_on_the_results": {"doubts": ["At 400 °C its product mostly falls back.", "Other bonds changed too, or an inhibitor was pushed up, and the energies include that."]}}, {"equation": "O–[C₃H₉Si]* + MoO₂Cl₂ → O–MoOCl₂(O[C₃H₉Si])*, where the inhibitor's group is in square brackets", "doubts": ["Some of these results are doubtful; see the notes after them."], "r²SCAN+rVV10": {"top_eV": 0.26}, "notes_on_the_results": {"doubts": ["At 400 °C its product mostly falls back.", "Its saddle wasn't followed down to the reactants and the products."]}}]}}, "precursor_on_a_layer_with_one_molecule_missing": {"O-covered Ru": {"note": "These take the layer as given, though r²SCAN+rVV10 doesn't show it to stay at 250 or 400 or 550 °C.", "cell": "1.76 nm², with 141 atoms in the slab and its layer, 2×2 k-points and a cutoff of 540 eV", "not_searched": ["No further reaction was searched, since in the learned potential the precursor reacts freely with the face itself."], "whole_molecule": {"held_by": "bonding of its Mo to the face's O, bonding of its Mo to the face's Ru, bonding of its Cl to the face's Ru and bonding of its O to the face's Ru", "shortest_distances_Å": {"its Cl to the face's Ru": 2.44, "its Mo to the face's Ru": 2.75, "its Mo to the face's O": 2.0}, "height_of_its_Mo_above_the_undisturbed_layer's_highest_heavy_atom_Å": -1.2, "bader_charge_of_the_bound_molecule_e": -0.58, "binding_energy_eV": {"r²SCAN+rVV10": -2.56, "rev-vdW-DF2": -2.03, "optB88-vdW": -2.1, "spread": "0.53 eV (21%)"}, "vibrations": "estimated", "desorption": {"log10_prefactor_per_second_at_400_C": 17.2, "log10_rate_constant_per_second": {"r²SCAN+rVV10": [-6.3, -1.0, 2.3], "rev-vdW-DF2": [-1.2, 3.0, 5.5], "optB88-vdW": [-1.8, 2.5, 5.1], "spread": [5.1, 4.0, 3.2]}}}, "fastest_reaction_by_r²SCAN+rVV10_at_400_C": {"equation": "MoO₂Cl₂ → MoO₂Cl* + Cl*", "doubts": ["Some of these results are doubtful; see the notes after them."], "sort": "scission of its Mo–Cl bond", "reaction_energy_eV": {"r²SCAN+rVV10": -3.46, "rev-vdW-DF2": -2.93, "optB88-vdW": -2.91, "spread": "0.55 eV (16%)"}, "vibrations": "from the clean face and estimated", "notes_on_the_results": {"doubts": ["No barrier was found on the path to its product, so its rate is an upper limit.", "That nothing hinders its way from the gas is the learned potential's finding alone."]}}, "log10_rate_of_the_fastest_reaction_per_site_per_second": {"r²SCAN+rVV10": [4.2, 4.2, 4.1], "rev-vdW-DF2": [4.2, 4.2, 3.8], "optB88-vdW": [4.2, 4.2, 3.7], "spread": [0.0, 0.0, 0.4]}, "other_reactions": [{"equation": "MoO₂Cl₂ → its products* (Mo–Cl parted)", "doubts": ["Some of these results are doubtful; see the notes after them."], "r²SCAN+rVV10": {"reaction_energy_eV": -3.25}, "notes_on_the_results": {"doubts": ["No barrier was found.", "That nothing hinders its way from the gas is the learned potential's finding alone.", "The search moved inhibitors by up to 2.7 Å across the face, and the energies include that. No barrier to those moves was calculated, so the layer may block more than this shows."]}}]}, "HfO₂": {"note": "These take the layer as given, though r²SCAN+rVV10 doesn't show it to stay at 400 or 550 °C.", "cell": "1.19 nm², with 129 atoms in the slab and its layer, 1×1 k-points and a cutoff of 540 eV", "doubts": ["Some of these results are doubtful; see the notes after them."], "not_searched": ["The clean face's reaction O–H* + MoO₂Cl₂ → O–MoOCl₂(OH)* wasn't searched here."], "whole_molecule": {"held_by": "bonding of its Mo to the face's O, bonding of its O to the face's Hf and hydrogen bonding of its Cl to the face's H", "shortest_distances_Å": {"its Mo to the face's O": 2.08, "its O to the face's Hf": 2.37}, "height_of_its_Mo_above_the_undisturbed_layer's_highest_heavy_atom_Å": -3.4, "bader_charge_of_the_bound_molecule_e": -0.22, "binding_energy_eV": {"r²SCAN+rVV10": -1.61, "rev-vdW-DF2": -1.21, "optB88-vdW": -1.47, "HSE06-D3(BJ)": -1.74, "spread": "0.53 eV (33%)"}, "vibrations": "estimated", "desorption": {"log10_prefactor_per_second_at_400_C": 18.7, "log10_rate_constant_per_second": {"r²SCAN+rVV10": [3.4, 6.8, 9.0], "rev-vdW-DF2": [7.2, 9.8, 11.4], "optB88-vdW": [4.7, 7.8, 9.8], "HSE06-D3(BJ)": [2.1, 5.8, 8.1], "spread": [5.1, 4.0, 3.3]}}}, "fastest_reaction_by_r²SCAN+rVV10_at_400_C": {"equation": "O–H* + MoO₂Cl₂ → O–MoO₂Cl* + HCl", "sort": "exchange of its Cl with the face's O–H", "lengths_at_its_top_Å": {"O–H, parting": 1.11, "H–Cl, forming": 1.7, "Mo–O, forming": 1.92}, "barrier_eV": {"r²SCAN+rVV10": 0.75, "rev-vdW-DF2": 0.68, "optB88-vdW": 0.69, "HSE06-D3(BJ)": 0.73, "spread": "0.07 eV (9%)"}, "top_eV": {"rev-vdW-DF2": -0.54, "optB88-vdW": -0.78, "HSE06-D3(BJ)": -1.02}, "reaction_energy_with_the_by_product_in_the_gas_eV": {"r²SCAN+rVV10": -0.74, "rev-vdW-DF2": -0.57, "optB88-vdW": -0.72, "HSE06-D3(BJ)": -0.94, "spread": "0.37 eV (50%)"}, "desorption_barrier_of_the_by_product_eV": {"r²SCAN+rVV10": 0.41, "rev-vdW-DF2": 0.37, "optB88-vdW": 0.47, "HSE06-D3(BJ)": 0.44, "spread": "0.10 eV (24%)"}, "vibrations": "calculated and from the clean face and estimated", "log10_prefactor_per_second_at_400_C": 13.2}, "log10_rate_of_the_fastest_reaction_per_site_per_second": {"r²SCAN+rVV10": [4.2, 4.1, 3.6], "rev-vdW-DF2": [3.6, 2.5, 1.8], "optB88-vdW": [4.2, 3.9, 3.2], "HSE06-D3(BJ)": [4.2, 4.2, 4.0], "spread": [0.6, 1.7, 2.2]}, "other_reactions": [{"equation": "MoO₂Cl₂ → MoO₂Cl* + Cl*", "doubts": ["Some of these results are doubtful; see the notes after them."], "notes_on_the_results": {"doubts": ["Its top is a constrained structure, and no saddle.", "At 400 °C its product mostly falls back.", "No top was located before its product, and none is given. A constrained structure beyond that product stands in for one in its rates, which would be about the same without it.", "Other bonds changed too, or an inhibitor was pushed up, and the energies include that."]}}, {"equation": "O–[C₃H₉Si]* + MoO₂Cl₂ → O–MoOCl₂(O[C₃H₉Si])*, where the inhibitor's group is in square brackets", "r²SCAN+rVV10": {"top_eV": 0.53, "reaction_energy_eV": -1.46}}], "notes_on_the_results": {"doubts": ["D3's coefficients for Mo switch near these structures, by a step of about 0.12 eV for each such atom, so HSE06-D3(BJ)'s values are less sure."]}}}, "comparison": {"about": "These are calculated steps on ideal slabs, and no forecast of whether or where a film grows, even where the methods agree. A rule that we built on such steps called 22 of 50 published cases of selective deposition rightly (44%), where always saying “no selectivity” gets 25. What follows comes from the same states as the rates above. The precursor's uptake is how often an empty site gains it for at least a second. Where the bound molecule stays that long, every collision is assumed to count, less any that a calculated saddle before that state turns back. Otherwise it's the collisions times the chance of its likeliest reaction that leaves its central atom there. It has a range where a product can fall back or carry that atom off, or where the whole molecule, if it ignored its neighbours, would fill most sites but leaves within a second, as the further step that uses that state up takes a second or no time. Where r²SCAN+rVV10 has a by-product leave within that second, its calculated exit is the further step, and gives no range. By our own criterion the inhibitor stays where a lone molecule takes the layer's form within 100 s at 100 Pa, and then can't return to the gas within a second. A form that loses an H to a metal, or an acidic one to a bare metallic nitride's N or a metal's adsorbed O (whose hop to the metal is assumed), stays instead unless it's over 0.2 eV uphill in free energy, with that H adsorbed or gone as H₂ at 0.1 Pa, and always where we lack the H's energy. The layer is then taken to be complete, unless heat removes one of its molecules, or takes one over the top of a scission on a metal (other than a β hydrogen's), within a second, which may only thin it, and the precursor then has no rate. Nor has it where a form that wouldn't last crosses such a top, or loses one of two fragments other than H, sooner than it returns to the gas. Otherwise, where no form stays the surface is taken to be clean, though a few molecules may still break there, and where only another form does, whose layer wasn't calculated, the precursor has no rate. A layer is full by our own cut-off on what a further molecule gains, and a missing molecule's site is as it was before the inhibitor came. Further bonds, cross-links and reactions of a molecule's leftover ligands are left out, and only a few sorts of loss were searched. A form that has given off a by-product is assumed not to return, though on a hydroxylated oxide it might, by taking a neighbouring OH's proton.", "the_inhibitor's_fate": {"O-covered Ru": {"note": "These leave out a possible way of decomposing, which wasn't searched.", "r²SCAN+rVV10": ["thins or decomposes", "thins or decomposes", "thins or decomposes"], "rev-vdW-DF2": ["thins or decomposes", "thins or decomposes", "thins or decomposes"], "optB88-vdW": ["thins or decomposes", "thins or decomposes", "thins or decomposes"]}, "HfO₂": {"r²SCAN+rVV10": ["stays", "thins or decomposes", "thins or decomposes"], "rev-vdW-DF2": ["stays", "thins or decomposes", "thins or decomposes"], "optB88-vdW": ["stays", "thins or decomposes", "thins or decomposes"], "HSE06-D3(BJ)": ["stays", "thins or decomposes", "thins or decomposes"], "ωB97M-V": ["stays", "thins or decomposes", "thins or decomposes"]}}, "log10_of_the_precursor's_uptake_on_O-covered Ru_over_that_on_HfO₂": {"without the inhibitor": {"r²SCAN+rVV10": [0.0, 0.0, -0.1], "rev-vdW-DF2": [0.0, 0.0, "-1.9 to 0.1"], "optB88-vdW": [0.0, 0.0, "-1.9 to 0.0"], "spread": [0.0, 0.0, 1.8]}}, "at_400_C": {"the inhibitor": "By r²SCAN+rVV10, on O-covered Ru the inhibitor thins or decomposes, and on HfO₂ it thins or decomposes. On O-covered Ru heat breaks up a better-held molecule of the layer in very roughly 10^-6 s (C₃H₉Si* → CH₃* + C₂H₆Si*, +0.8 eV), though its fragments may rejoin. What that leaves can differ from the calculated gap. On HfO₂ heat removes a better-held molecule of the layer in about 10^-2 s (C₃H₉OSi* + H* → C₃H₁₀OSi, +2.3 eV). What that leaves can differ from the calculated gap.", "without the inhibitor": "By r²SCAN+rVV10, on O-covered Ru the precursor binds by 2.5 eV and stays, and is assumed to be taken up at every collision, which is an upper limit, as any barrier on its way in is left out. On HfO₂ the precursor is taken up by reacting (O–H* + MoO₂Cl₂ → O–MoO₂Cl* + HCl), at very roughly 10^4 s⁻¹. On HfO₂ the top is approximate, so the rate is rough. Its calculated uptake is within tenfold on the two by all 3 methods. It's over 1 s⁻¹ on both by all 3 methods."}}}